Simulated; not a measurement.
{"formula": "Zr2RhIrGe2", "space_group": "Pmc2_1", "property": "Mössbauer parameters", "of": {"nucleus": "193Ir"}, "method": {"name": "r²SCAN", "program": "dft", "known_error": "These runs use's own PAW data, which differ from the ground state's."}, "notes": ["Spin–orbit coupling is left out, which can move the gradients at and beside Ir. In our tests it moved some heavy elements' by next to nothing, and Bi's in Bi₂Se₃ by over half.", "Where the asymmetry is near 1, the signs and Vzz's axis say little."], "structure": {"cell": {"a": 4.022, "b": 7.549, "c": 6.617}, "sites": [["Zr", "2a", 0, 0.0594, 0], ["Zr", "2b", 0.5, 0.4396, 0.0406], ["Rh", "2a", 0, 0.3159, 0.373], ["Ir", "2b", 0.5, 0.1841, 0.6676], ["Ge", "2a", 0, 0.3663, 0.7526], ["Ge", "2b", 0.5, 0.1351, 0.2891]], "relaxed_in": "r²SCAN", "starting_structure": "a guess, made by putting other elements into another crystal's structure, and relaxing or resizing it with learned potentials"}, "values": {"sites": {"Ir": {"isomer_shift_mm_per_s": -0.09, "quadrupole_splitting_mm_per_s": -1.43, "Vzz_1e21_V_per_m2": -8.39, "asymmetry": 0.81, "Vzz_axis": "at 55° to its shortest bond (to Ge)"}}}, "ground_state": {"method": "r²SCAN", "program": "dft", "energy_above_hull_meV_per_atom": 0, "magnetic_order": "none"}, "notes_on_the_results": {"notes": ["The parameters are for atoms at rest. Velocities are for the γ ray of 73 keV. The splitting has the sign of eQVzz, for the ground level's tabulated quadrupole moment Q of +751 mb (Stone, IAEA, INDC(NDS)-0833, 2021).", "By Löwdin's projections in the DFT code, Ir's d orbitals hold 8.03 electrons, and dxy + dx²−y² − (dxz + dyz)/2 − dz² is +0.01, with z along the axis of Vzz. These counts move charge from anions to cations, so they compare only between sites with like neighbours, and to about 0.03 electron. A positive imbalance makes Vzz more positive, but uneven p orbitals, which aren't counted, often outweigh it.", "The isomer shift is against Ir metal, from the density at the nucleus by a straight line that is fitted to the measured shifts of 7 sites. So few sites make the known error itself unsure, and five of them are complex ions, which we calculated in salts of our own choice."]}, "run_times": {"this_property": ["r²SCAN single point with electric field gradients (12 atoms, 924 k-points): 78 s on 4 vCPUs (Intel Xeon).", "r²SCAN single point with electric field gradients on a coarser k-mesh as a check (12 atoms, 450 k-points): 63 s on 4 vCPUs (Intel Xeon).", "r²SCAN single point (12 atoms, 450 k-points): 27 s on 16 vCPUs (AMD EPYC).", "Together these used 17 vCPU-minutes."]}}